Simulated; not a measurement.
{"formula": "Y6Ga2S3", "space_group": "C2/m", "property": "electric field gradients and quadrupole couplings", "method": {"name": "r²SCAN", "program": "dft", "known_error": "In our tests on 74 crystals, 83 quadrupole couplings of various elements lay typically 10% from the measured ones, and within 25% four times in five, though small ones can be far off."}, "notes": ["The gradients are for atoms at rest. Vzz is the tensor's principal value of largest size. A coupling is the size of eQVzz/h, for the isotope's tabulated quadrupole moment Q (Stone, IAEA, INDC(NDS)-0833, 2021). A site's number counts its element's sites in the structure's order."], "caution": "Some of these results are doubtful; see the notes after them.", "values": {"sites": {"Y1": {"Vzz_1e21_V_per_m2": 5.0, "asymmetry": 0.09}, "Y2": {"Vzz_1e21_V_per_m2": 5.11, "asymmetry": 0.06}, "Ga": {"Vzz_1e21_V_per_m2": -7.53, "asymmetry": 0.01, "Vzz_axis": "at 52° to its shortest bond (to Y)", "isotope": "69Ga", "quadrupole_coupling_size_MHz": 31.1, "highest_NQR_line_MHz": 15.6}, "S1": {"Vzz_1e21_V_per_m2": 1.31, "asymmetry": 0.83, "isotope": "33S", "quadrupole_coupling_size_MHz": 2.2, "highest_NQR_line_MHz": 1.22}, "S2": {"Vzz_1e21_V_per_m2": -1.11, "asymmetry": 0.43, "isotope": "33S", "quadrupole_coupling_size_MHz": 1.86, "highest_NQR_line_MHz": 0.96}}}, "structure": {"cell": {"a": 6.774, "b": 11.726, "c": 7.175, "beta": 108.4}, "sites": [["Y", "4i", 0.2544, 0, 0.261], ["Y", "8j", 0.2486, 0.166, 0.7423], ["Ga", "4g", 0, 0.1661, 0], ["S", "2c", 0, 0, 0.5], ["S", "4h", 0, 0.3318, 0.5]], "relaxed_in": "r²SCAN", "starting_structure": "a calculated one from the Alexandria database"}, "ground_state": {"method": "r²SCAN", "program": "dft", "energy_above_hull_meV_per_atom": 87, "magnetic_order": "none"}, "notes_on_the_results": {"notes": ["By Löwdin's projections, Ga's p orbital along the axis of Vzz holds 0.98 electrons, and the two across it 0.85 each on average. These counts move charge from anions to cations, so they compare only between sites with like neighbours, and to about 0.03 electron. In our tests an imbalance of under 0.2 electron followed the gradient poorly.", "At Y1, Y2, S1 and S2, a coarser mesh of k-points may change the gradient by up to a quarter, or by 0.04 × 10²¹ V/m² where it is small.", "Where the asymmetry is near 1, Vzz's sign and axis say little."]}, "run_times": {"this_property": ["r²SCAN single point with electric field gradients, 2 runs (11 atoms): 12 s (360 k-points) and 20 s (800 k-points) on 16 vCPUs (AMD EPYC).", "r²SCAN single point (11 atoms, 360 k-points): 13 s on 16 vCPUs (AMD EPYC).", "Together these used 12 vCPU-minutes."]}}